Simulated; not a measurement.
{"property": "adsorption energy", "adsorbate": "Co(CO)3(NO)", "adsorbate_name": "tricarbonyl(nitrosyl)cobalt", "adsorbate_formula": "C3CoNO4", "surface": "bare NiSi(010), in the setting Pnma, whose b is the shortest axis", "series": ["Adsorption of compounds of Co on bare NiSi(010), in the setting Pnma, whose b is the shortest axis, changing the ligands", "Adsorption of Co(CO)3(NO) on bare silicides and aluminides, changing the compound"], "definition": "The energy of the slab with one adsorbate, less those of the relaxed clean slab and the free adsorbate, so that a negative one means binding. It has no zero-point, thermal or spin–orbit term.", "method": "Plane-wave PAW DFT, with a dipole correction and Gaussian smearing of 0.2 eV, extrapolated to none. r²SCAN+rVV10 relaxed the slabs at a cutoff of 570 eV with a shifted 2×2 mesh, and their energies are single points with a shifted 3×3 mesh. rev-vdW-DF2 and vdW-DF2 each relaxed the lowest structure and its references again, with no search of its own (so a looser form may be lower in it) and with the slab scaled to its own lattice, at 510 eV (570 for vdW-DF2). The free adsorbate is in a box, at Γ with 0.01 eV of smearing, relaxed from a conformer that the learned potential OrbMol chose. The DFT code's cutoffs are the middle of a smooth edge, and its single points have its search for lower electronic states. The slab's runs have no spin, and that with the adsorbate was tested for a magnetic state.", "slab": "The slab was cut from the bulk crystal, with 5 atomic layers. The lowest 2 are held at the bulk's places. Its cell has 40 Ni and 40 Si, and one adsorbate on one side, which is 0.89 per nm².", "search": "The learned potential PET-MAD with D3 and another learned potential proposed poses from 240 starts and 48 further moves. DFT took a few steps in 10 trials, and went on to relax 2. The search was for the whole molecule, and didn't look for its reactions, whose products may lie much lower. Starts were put in contact, so a barrier may lie between the gas and a structure here.", "known_errors": "This sort of face wasn't checked against measurements. On others r²SCAN+rVV10 mostly bound small adsorbates too strongly, with mean errors of 23% for atoms, radicals and CO on bare metals, 31% for other molecules there and 41% on bare conducting compounds. Against the RPA on its own structures, on Cu, Ru, Mo and TiN, r²SCAN+rVV10 bound molecules more strongly by 0.42 eV on average (44%, in 38 cases), and atoms and radicals by 0.45 eV (12%, in 17). rev-vdW-DF2 did so by 21% and 13%. In 70 random cases, two searches that were at least as thorough as this one differed by over 0.05 eV in five (by up to 1.2 eV, or about 50%), and in a sixth only one of them found a minimum with the molecule whole. So a lower structure is missed in a few per cent or more. In 25 cases, 1.3 to 2 times the area moved the energy by 0.02 eV on average (1%), and 0.19 at most. On ten metallic faces two more held layers moved CO's and O's energies by 0.06 eV on average (2%), and by 0.13 at most.", "notes": ["This five-layer slab takes a (1×2) distortion of up to 0.5 Å, which is calculated and not a measured one, and an adsorbate can change it.", "The energies here count from a higher, metastable form."], "doubts": ["Some of these results are doubtful; see the notes after them."], "adsorption_energy_eV": {"r²SCAN+rVV10": -3.06, "rev-vdW-DF2": null, "vdW-DF2": null}, "why_null": {"rev-vdW-DF2": "It didn't keep this form in that functional. It is split into C3CoNO3 (bonded to the surface's Ni and Si) and O (bonded to the surface's Si). Within the adsorbate 1 N–O bond opened.", "vdW-DF2": "It didn't keep this form in that functional. It is split into C3CoO3 (bonded to the surface's Ni and Si), N (bonded to the surface's Ni and Si) and O (bonded to the surface's Si). Within the adsorbate 1 Co–N and 1 N–O bonds opened."}, "in_r²SCAN+rVV10": {"geometry": {"about": "A bond here is a distance within 0.4 Å of the sum of two covalent radii, or 0.3 Å with H.", "binding": "1 of its O is bonded to 1 Si of the surface; 1 of its C is bonded to 1 Ni of the surface; its N is bonded to 1 Ni and 1 Si of the surface; its Co is bonded to 1 Ni and 1 Si of the surface. Within the slab 3 Ni–Si bonds opened.", "bonds_to_the_surface": {"adsorbate O (which had bonds to 1 N) to surface Si": {"ang": [1.71], "bond_index_ICOBI": [0.65]}, "adsorbate C (which had bonds to 1 Co and 1 O) to surface Ni": {"ang": [2.0], "bond_index_ICOBI": [0.37]}, "adsorbate N (which had bonds to 1 Co and 1 O) to surface Si": {"ang": [1.83], "bond_index_ICOBI": [0.75]}, "adsorbate N (which had bonds to 1 Co and 1 O) to surface Ni": {"ang": [2.02], "bond_index_ICOBI": [0.28]}, "adsorbate Co (which had bonds to 3 C and 1 N) to surface Si": {"ang": [2.44], "bond_index_ICOBI": [0.41]}, "adsorbate Co (which had bonds to 3 C and 1 N) to surface Ni": {"ang": [2.63], "bond_index_ICOBI": [0.09]}}, "height_of_its_lowest_N_over_the_outermost_Ni_and_Si_ang": 0.89, "its_most_changed_bonds_free_and_adsorbed_ang": {"Co–N": [[1.637, 2.02]], "N–O": [[1.151, 1.497]], "Co–C": [[1.782, 1.834], [1.782, 1.752], [1.782, 1.787]]}, "largest_move_in_the_slab_but_for_H_ang": {"Si": 0.49}, "shortest_distance_to_its_periodic_images_ang": 6.2}, "parts_of_the_energy_eV": {"straining_the_slab": 0.44, "straining_the_adsorbate": 4.41, "between_its_periodic_images_without_the_slab": -0.01, "joining_the_two_in_those_shapes": -7.9}, "rVV10's_term_within_the_whole_eV": -0.63, "bader_charges_e": {"net_on_the_adsorbate's_atoms": -1.95, "at_its_closest_bonds_before_and_after": {"adsorbate O (which had bonds to 1 N)": [-0.41, -0.99], "adsorbate C (which had bonds to 1 Co and 1 O)": [1.01, 0.87], "adsorbate N (which had bonds to 1 Co and 1 O)": [0.13, -0.99], "surface Si": [0.3, 1.23]}}, "dipole_of_the_free_adsorbate_debye": 0.54, "work_function_clean_and_covered_eV": [4.81, 5.15], "d_band_centre_of_the_clean_site_from_the_fermi_level_eV": {"Ni": -1.97}, "other_relaxed_structures": [{"binding": "Its N is bonded to 1 Si of the surface; 2 of its C are each bonded to 1 Ni of the surface; 1 of its O is bonded to 1 Si of the surface; its Co is bonded to 2 Ni and 1 Si of the surface.", "closest_bonds": ["adsorbate N (which had bonds to 1 Co and 1 O) to surface Si, 1.74 Å", "adsorbate C (which had bonds to 1 Co and 1 O) to surface Ni, 1.92 Å"], "energy_from_the_same_zero_eV": -2.91}], "structure": {"about": "In Å, from the slab's nearest atom, with z along the outward normal.", "cell_ang": [[10.179, 0.0, 0.0], [0.0, 11.095, 0.0], [0.0, 0.0, 28.0]], "adsorbate": ["Co -3.55 -0.57 1.69", "C -2.36 -1.14 2.89", "O -1.62 -1.47 3.69", "C -4.49 0.62 2.57", "O -5.08 1.36 3.22", "C -4.59 -2.07 1.91", "O -5.16 -2.80 2.61", "N -2.11 0.45 0.72", "O -0.77 0.77 1.31"], "nearest_atoms_of_the_slab": ["Si 0.00 0.00 0.00", "Si -2.66 1.93 -0.20", "Ni -4.34 -2.23 -0.07", "Ni -1.87 -1.34 -0.18", "Si -5.12 -0.05 -0.10", "Ni -1.69 0.61 -1.91", "Si -3.40 -0.93 -1.82", "Ni -6.90 -1.46 -0.21", "Si -2.55 -3.58 -0.15", "Ni -4.25 1.26 -1.74", "Ni 0.73 3.42 -0.24", "Ni 0.85 1.25 -1.70", "Ni 0.71 -2.11 -0.26", "Si -0.81 2.75 -1.75", "Si 2.46 1.99 -0.11", "Ni -1.82 4.06 -0.30", "Ni -4.36 3.41 -0.28", "Si -7.76 -3.59 -0.15"]}}, "orbital_levels_from_the_vacuum_eV": {"about": "An empty level within 1.2 eV of the vacuum is left out.", "r²SCAN+rVV10": {"free_adsorbate": {"highest_filled": -6.6, "lowest_empty": -3.25}}}, "notes_on_the_results": {"doubts": ["It counts as whole, but has 1 Co–N bond stretched by over 18%, and so has gone part of the way to a reaction."]}, "runs_below": "They are those on the slab with its adsorbate, and any that ran out of memory. The references' had like inputs, and are left out with their warnings. The first steps were stopped after six on purpose, which the DFT code can call a failure.", "run_times": ["relaxations with a learned potential, and not DFT (89 atoms): 48 s on one shared H100.", "search for poses with the learned potential PET-MAD-S 1.6.0 and D3 (89 atoms): 1,497 s on 16 vCPUs (AMD EPYC).", "r²SCAN+rVV10 first steps from several poses in the DFT code, 3 runs (89 atoms): 408 to 2,101 s each on 8 vCPUs (AMD EPYC, Intel Xeon).", "r²SCAN+rVV10 relaxation, 2 runs (89 atoms): 233 to 494 s each on 8 vCPUs (AMD EPYC).", "r²SCAN+rVV10 single point (89 atoms): 2,433 s on 16 vCPUs (Intel Xeon).", "r²SCAN+rVV10 single point (89 atoms): 794 s on 8 vCPUs (Intel Xeon).", "rev-vdW-DF2 relaxation (89 atoms): 261 s on 8 vCPUs (AMD EPYC).", "rev-vdW-DF2 single point (89 atoms): 115 s on 8 vCPUs (AMD EPYC).", "vdW-DF2 relaxation (89 atoms): 341 s on 8 vCPUs (AMD EPYC).", "vdW-DF2 single point (89 atoms): 320 s on 8 vCPUs (Intel Xeon)."]}